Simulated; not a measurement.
{"formula": "CsRbMgBr4", "space_group": "P2_1/m", "property": "refractive index and optical absorption", "method": {"name": "r²SCAN+rVV10 by independent particles, moved to HSE06's gap, without excitons, local fields, phonons or spin–orbit coupling", "program": "dft", "known_error": "In our tests on 54 crystals with direct gaps over 1.2 eV, it missed the refractive index measured below the gap by 3% on average, while Abbe numbers were about a quarter too high, and absorption near the edge was often only half the measured."}, "notes": ["The onsets rest on HSE06's gap, which is too narrow in such halides, and leave out excitons, which lower a real edge and so take back part of that error. In our tests on five, that gap lay from 1.5 eV under the measured edge of absorption to 0.3 above it.", "The remaining notes are on the crystal's structure and ground state.", "The gap of a halide in r²SCAN+rVV10 is typically 25 to 35% too narrow, by our tests."], "caution": "Some of these results are doubtful; see the notes after them.", "structure": {"cell": {"a": 7.005, "b": 7.587, "c": 10.34, "beta": 111.6}, "sites": [["Cs", "2e", 0.1643, 0.25, 0.4038], ["Rb", "2e", 0.3105, 0.25, 0.9728], ["Mg", "2e", 0.6804, 0.25, 0.7807], ["Br", "2e", 0.8588, 0.25, 0.0395], ["Br", "2e", 0.9176, 0.25, 0.655], ["Br", "4f", 0.5473, 0.4898, 0.2775]], "relaxed_in": "r²SCAN+rVV10", "starting_structure": "a calculated one from the Alexandria database"}, "values": {"refractive_index_at_long_wavelengths": 1.68, "electronic_permittivity": 2.81, "refractive_index_at_589_nm": 1.7, "refractive_index_at_589_nm_by_polarisation": {"along b": 1.7, "perpendicular to the bc plane": 1.7, "along c": 1.71}, "birefringence_at_long_wavelengths": 0.011, "birefringence_at_589_nm": 0.011, "abbe_number": 38, "onset_of_direct_absorption_at_1_per_μm_eV": 5.67, "onset_above_band_gap_eV": 0.32, "onset_of_direct_absorption_at_10_per_μm_eV": 6.53, "direct_absorption_at_589_nm_per_μm": 0, "efficiency_of_an_ideal_solar_cell_0.5_μm_thick_by_direct_absorption_percent": 0.0}, "ground_state": {"method": "r²SCAN+rVV10", "program": "dft", "energy_above_hull_meV_per_atom": 31, "magnetic_order": "none"}, "notes_on_the_results": {"notes": ["Every transition is moved up by 0.57 eV, which makes the least direct gap 5.35 eV, as in HSE06. That is also its band gap.", "The transition across r²SCAN+rVV10's least direct gap, at Γ, is allowed: its Kane energy 2|p|²/m is 1.39 eV, as a mean over polarisations.", "Direct absorption that is under 1 per μm, but can still matter in a thick piece, begins at the least direct gap of 5.35 eV.", "Some polarisation reaches 1 per μm at 5.39 eV, and at 5.85 eV all of them do, a spread of 0.46 eV. The first polarisation lies along b and the last at 15° from c, 90° apart.", "Up to 12 eV, the mean ε₂, smoothed by 0.1 eV, has a peak of 4.4 at 7.9 eV.", "Spin–orbit coupling, which is left out, narrows the band gap by 0.07 eV, and may move the onsets by as much."]}, "run_times": {"this_property": ["HSE06 single point with band energies (14 atoms, 12 k-points, bands at 7 k-points): 22 s on 16 vCPUs (Intel Xeon).", "r²SCAN+rVV10 single point with independent-particle optics (14 atoms, 36 k-points, 143 bands, k·p interpolation between the k-points): 2.3 min on 4 vCPUs (Intel Xeon).", "r²SCAN+rVV10 single point with independent-particle optics (14 atoms, 36 k-points, 1 k-point for the optics, 46 empty bands): 68 s on 4 vCPUs (Intel Xeon).", "Together these used 20 vCPU-minutes."]}}